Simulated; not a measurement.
{"formula": "Y2Pd3Zn5", "space_group": "C2/c", "property": "relaxed structure and formation energy", "method": {"name": "r²SCAN", "program": "dft", "known_error": "On alloys and other crystals with few anions or none in our tests, it missed measured formation enthalpies by 0.05 eV per atom and volumes by 1.5% on average. Its competing phases and elements may have used any of our builds. Put on one zero, their energies agreed within 0.13 meV per atom in nine of ten, but about one magnetic run in fifty ended in another state."}, "notes": ["The hull is built from a list of measured and predicted phases of these elements, in the same method. Most of those were relaxed by a learned potential and then loosely by DFT, which in a few left the potential's cell as it was.", "In our tests the cohesive energies of 22 transition metals missed by 0.4 eV per atom on average, and a compound carries its elements' errors in proportion.", "The states at the Fermi level are averaged over about 0.1 eV.", "A label such as Pd1 counts that element's sites, in the structure's order.", "The formation energy is relative to hcp Y (ferromagnetic in r²SCAN, unlike the real metal; the moments lower that metal by about 40 meV per Y atom), fcc Pd (ferromagnetic in r²SCAN, unlike the real metal; the moments lower that metal by about 10 meV per Pd atom) and hcp Zn.", "Our list of phases has no other structure of this formula, so none was compared."], "caution": "Some of these results are doubtful; see the notes after them.", "values": {"formation_energy_eV_per_atom": -0.604, "energy_above_hull_meV_per_atom": 54, "cohesive_energy_eV_per_atom": 3.39, "band_gap_eV": 0.0, "states_at_fermi_level_per_eV_per_atom": 0.39, "unenhanced_sommerfeld_coefficient_mJ_per_K2_per_mol_of_atoms": 0.92, "density_g_per_cm3": 7.73, "volume_Å3_per_atom": 17.69, "magnetic_order": "none", "dimensions_of_bonding": 3, "is_polar": false, "nearest_neighbours_Å": {"Pd–Zn": 2.52, "Y–Pd": 2.87}, "neighbours": {"Y": "5 Pd at 2.87 to 3.36 Å and 10 Zn at 3.01 to 3.62 Å", "Pd1": "6 Zn (4 at 2.53 and 2 at 2.56 Å), 2 Pd at 2.80 Å and 2 Y at 3.36 Å [2 more Zn at 3.32 Å]", "Pd2": "5 Zn at 2.52 to 2.78 Å and 4 Y at 2.87 to 3.19 Å", "Zn1": "4 Pd (2 at 2.52 and 2 at 2.78 Å), 2 Zn at 2.75 Å and 4 Y (2 at 3.16 and 2 at 3.25 Å)", "Zn2": "3 Pd (1 at 2.52, 1 at 2.53 and 1 at 2.56 Å), 3 Zn (1 at 2.67, 1 at 2.78 and 1 at 2.80 Å) and 4 Y (3 at 3.01 to 3.16 and 1 at 3.62 Å) [1 more Zn at 3.28 Å]", "Zn3": "3 Pd (1 at 2.53, 1 at 2.55 and 1 at 2.56 Å), 4 Zn (1 at 2.67, 2 at 2.73 and 1 at 2.80 Å) and 4 Y at 3.11 to 3.37 Å [1 more Pd at 3.32 Å]"}, "shortest_distances_of_other_pairs_Å": {"Y–Y": 3.85}, "lowest_mixture_of_other_formulas": [{"formula": "YPd2Zn3", "space_group": "P6/mmm", "share_of_atoms": 0.75, "formation_energy_eV_per_atom": -0.668, "structure_is_by_analogy": true}, {"formula": "YPdZn", "space_group": "Pnma", "share_of_atoms": 0.15, "formation_energy_eV_per_atom": -0.771, "structure_is_from": "the Materials Project"}, {"formula": "YZn3", "space_group": "Pnma", "share_of_atoms": 0.1, "formation_energy_eV_per_atom": -0.407, "structure_is_from": "the Materials Project"}], "energy_above_that_mixture_meV_per_atom": 54}, "structure": {"cell": {"a": 13.691, "b": 9.915, "c": 5.468, "beta": 107.52}, "sites": [["Y", "8f", 0.1488, 0.214, 0.1717], ["Pd", "4e", 0, 0.4696, 0.25], ["Pd", "8f", 0.1603, 0.0863, 0.6507], ["Zn", "4e", 0, -0.0143, 0.25], ["Zn", "8f", 0.075, 0.3135, 0.6263], ["Zn", "8f", 0.1881, 0.4993, 0.9854]], "relaxed_in": "r²SCAN", "before_relaxation": {"source": "a calculated one from the Alexandria database", "space_group": "C2/c", "cell": {"a": 12.64, "b": 11.523, "c": 5.607, "beta": 115.18}, "sites": [["Y", "8f", 0.1262, 0.2423, 0.1275], ["Pd", "4e", 0, 0.4966, 0.25], ["Pd", "8f", 0.1299, 0.1381, 0.6271], ["Zn", "4e", 0, 0.0008, 0.25], ["Zn", "8f", 0.117, 0.3553, 0.6201], ["Zn", "8f", 0.2368, 0.4976, 0.9897]]}}, "notes_on_the_results": {"notes": ["DFT reaches this structure both by itself and after a learned potential has taken the relaxation's first steps. No distortion of lower symmetry was looked for, except any that an order of spins or orbitals brings, so the crystal may be unstable against one.", "The crystal's relaxation moved far from the starting structure.", "No lower state came from starting with parallel or opposed spins."]}, "run_times": {"relaxation_and_ground_state": ["The learned potential PET-MAD, first guess at the structure, which DFT may not use (20 atoms): 22 s on 4 vCPUs (AMD EPYC).", "r²SCAN single point, 2 runs (20 atoms, spin-polarised): 50 s (32 k-points) and 51 s (24 k-points) on 4 vCPUs (Intel Xeon).", "r²SCAN single point, 11 runs: from 8 s (20 atoms, 96 k-points, light settings) to 2.5 min (40 atoms, 56 k-points, spin-polarised, light settings) on 16 vCPUs (Intel Xeon), summing to 8.3 min.", "r²SCAN relaxation, 5 runs (20 atoms): from 10 s (45 k-points, 2 steps) to 2.2 min (120 k-points, 17 steps) on 16 vCPUs (Intel Xeon), summing to 4.8 min.", "r²SCAN single point with band energies (20 atoms, 135 k-points, bands at 172 k-points): 70 s on 16 vCPUs (Intel Xeon).", "Together these used 3.9 vCPU-hours."]}}